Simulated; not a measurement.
{"guest": "Si", "face": "Rh(110)", "about": "Si on the face and between the atoms under it. That bears on whether it gathers at the face of a growing film of Rh, or is buried in it.", "coverage": "1 Si atom in the cell, or 1.6 on each nm²", "method": "Plane-wave PAW DFT in VASP 6.6.1, with its usual datasets at 450 eV. rev-vdW-DF2 made the structures, from the proposals of the learned potential PET-MAD. RPBE, BEEF-vdW and r²SCAN+rVV10 are single points on those, with all lengths scaled to each one's own lattice. The face is an ideal one, in a small cell with no other defect, and energies are electronic unless they say otherwise. The slab is Rh48, 9.3 Å thick with its lowest 12 atoms held, in a cell of 0.61 nm² by 22.9 Å. Its k-mesh is 3×3 for structures and 4×4 shifted for energies, which are extrapolated from a Gaussian smearing of 0.2 eV, and have a dipole correction. The slab's runs have no spin, and each state was tested for a magnet from one start in rev-vdW-DF2. Against rev-vdW-DF2's, lengths are +1.2% in RPBE, +1.2% in BEEF-vdW, -0.3% in r²SCAN+rVV10. A depth is measured from the surface that a ball of radius 4 Å traces as it rolls over the film's nuclei. An atom is on the face where that is negative, shallow down to 2.15 Å, and deep from there to 4.3 Å.", "search": "PET-MAD relaxed 123 starts of the atom, on the face and under it, and found 5 minima that leave the other atoms on their sites. DFT relaxed the lowest few of each zone, and also started in up to three shallow holes where PET-MAD has no minimum. A zone's state is the lowest that ended there. Any structure in which whole planes of the film had slid was set aside, even if lower, since these values are for the unfaulted film. PET-MAD then tried 96 bands between near minima, and 48 pushes of the atom. A top is the highest saddle that DFT converged on the lowest route that was found between two states, and was followed down on both sides. A route may begin at any site on the face whose depth is less than −0.8 Å, since moves along the face are taken to be easier. A lower state or route may exist, and a hop this near the face needn't have the bulk's barrier.", "known_errors": ["Our check against measurements, mostly quoted ones, had only lone atoms in pure metals, with no halogen and only two on a lattice site. It added the interstitials' zero-point energies. For the deepest H's energy against the enthalpy of solution in the bulk, in 14 cases (H), rev-vdW-DF2 was off by a mean 0.11 eV (24% of their mean size), and by 21% in the changes between them, which met our mark. The first figure is 42% in RPBE, 52% in BEEF-vdW and 23% in r²SCAN+rVV10. For the face's state against the deepest, beside the enthalpy of segregation, in 15 cases (C, S, Si and H), rev-vdW-DF2 was off by a mean 0.29 eV (23% of their mean size), and by 56% in the changes between them, which missed our mark. The first figure is 25% in RPBE, 25% in BEEF-vdW and 30% in r²SCAN+rVV10. Those on a lattice site were off by 0.70 eV (50%) and 0.75 eV (79%), against measurements that we had marked beforehand as weak.", "For the barriers against measured ones, most of which are of diffusion in the bulk and were set beside the inner hop's, in 15 cases (C, H, N and O), rev-vdW-DF2 was off by a mean 0.24 eV (18% of their mean size), and by 34% in the changes between them, which missed our mark. The first figure is 17% in RPBE, 19% in BEEF-vdW and 19% in r²SCAN+rVV10.", "In random samples, the differences between a case's states and tops moved by a mean 0.01 eV (1% of their mean size) and at most 0.10 eV, in 174 cases, with two more k-points each way in rev-vdW-DF2. Lone atoms' formation energies then moved by a mean 0.01 eV (1% of their mean size) and at most 0.14 eV, in 171 cases. The Bader charges' grid wasn't tested.", "Our DFT code, a second code with its own datasets, differed on the energies between states and tops by a mean 0.02 eV (1% of their mean size) and at most 0.14 eV, in 122 cases, and in r²SCAN+rVV10 by a mean 0.02 eV (1% of their mean size) and at most 0.15 eV, in 122 cases. It didn't repeat the formation energies.", "On lattice sites, a larger slab moved those differences in rev-vdW-DF2 by a mean 0.11 eV (13% of their mean size) and at most 0.53 eV, in 18 cases, and the formation energies by a mean 0.09 eV (5% of their mean size) and at most 0.59 eV, in 20 cases.", "Between the atoms, a larger slab moved those differences in rev-vdW-DF2 by a mean 0.08 eV (4% of their mean size) and at most 0.37 eV, in 9 cases, and the formation energies by a mean 0.05 eV (4% of their mean size) and at most 0.20 eV, in 9 cases.", "With three times the starts, on the same potential, 1 of 119 states and 1 of 15 tops were new or over 0.05 eV lower."], "states": {"on the face": {"formation_energy_eV": {"from": "solid Si", "rev-vdW-DF2": -1.96, "RPBE": -1.79, "BEEF-vdW": -1.74, "r²SCAN+rVV10": -2.07, "range": "0.33 eV, 17% of their mean size", "signs": "agree"}, "in_rev-vdW-DF2": {"depth_Å": -1.63, "height_over_the_clean_face's_outermost_atoms_Å": 1.01, "nearest_neighbours_Å": {"Rh": [2.33, 2.49, 2.49, 2.49, 2.49]}, "bader_charge_e": 0.58, "largest_move_of_a_film_atom_Å": 0.12, "strain_energy_of_the_film_without_its_guests_on_the_structures_mesh_eV": 0.15, "wavenumbers_cm-1": "128 230 311", "it_and_its_neighbours_Å": "Si 0.00 0.00 1.01; Rh 0.00 0.00 -1.32; Rh 1.31 1.88 0.06; Rh -1.31 -1.89 0.06; Rh -2.21 0.65 0.06; Rh 2.21 -0.65 0.06"}}, "shallow": "No minimum was found that leaves the other atoms on their sites. DFT's starts there ended 3 with one of the film's atoms moved by over 1.5 Å. The lowest structure at that depth, with one of the film's atoms moved by over 1.5 Å, lies +0.88 eV from the state on the face, in rev-vdW-DF2 on the structures' mesh.", "deep": {"formation_energy_eV": {"from": "solid Si", "rev-vdW-DF2": 1.92, "RPBE": 1.46, "BEEF-vdW": 1.43, "r²SCAN+rVV10": 1.81, "range": "0.49 eV, 30% of their mean size", "signs": "agree"}, "energy_over_that_on_the_face_eV": {"rev-vdW-DF2": 3.88, "RPBE": 3.25, "BEEF-vdW": 3.18, "r²SCAN+rVV10": 3.88, "range": "0.70 eV, 20% of their mean size", "signs": "agree"}, "in_rev-vdW-DF2": {"depth_Å": 3.57, "height_over_the_clean_face's_outermost_atoms_Å": -3.76, "nearest_neighbours_Å": {"Rh": [2.19, 2.19, 2.2, 2.2, 2.21, 2.21]}, "bader_charge_e": 1.77, "largest_move_of_a_film_atom_Å": 0.45, "strain_energy_of_the_film_without_its_guests_on_the_structures_mesh_eV": 3.31, "wavenumbers_cm-1": "456 482 484", "it_and_its_neighbours_Å": "Si 0.00 0.00 -3.76; Rh -2.06 -0.73 -3.83; Rh 2.06 0.73 -3.83; Rh 0.52 -1.45 -2.18; Rh -0.51 1.45 -2.19; Rh 0.50 -1.41 -5.37; Rh -0.50 1.41 -5.37"}}}, "barriers": {"rates": "By transition-state theory for one atom, at kT/h over the highest in free energy of the top and the two states, with no tunnelling or count of equivalent paths. Only that atom vibrates, harmonically and as in rev-vdW-DF2, with modes under 50 cm⁻¹ raised to that. At a top it has the two modes across its own motion.", "°C": [200, 300, 400], "from the face to the deep state": {"route": "PET-MAD's route has 4 saddles, of which DFT tried the highest 3. DFT tried the tops of 2 routes.", "inward": {"barrier_eV": {"rev-vdW-DF2": 4.11, "RPBE": 3.52, "BEEF-vdW": 3.5, "r²SCAN+rVV10": 4.16, "range": "0.66 eV, 17% of their mean size"}, "rev-vdW-DF2_zero_point_change_to_the_top_eV": 0.01, "rev-vdW-DF2_prefactor_at_300_°C_per_s": "1.8e+12", "log10_rate_constant_per_s": {"rev-vdW-DF2": [-31.7, -24.0, -18.6], "RPBE": [-25.3, -18.8, -14.2], "BEEF-vdW": [-25.1, -18.6, -14.0], "r²SCAN+rVV10": [-32.2, -24.4, -19.0], "range": [7.1, 5.8, 5.0]}}, "outward": {"no_single_barrier_or_rate": "In rev-vdW-DF2 on the structures' mesh, the route passes a minimum 2.51 eV under this state, at a depth of 2.3 Å, from which it has to climb 2.34 eV. That minimum would hold the atom, and the top's height wouldn't give the time that this way takes.", "top_over_this_state_eV": {"rev-vdW-DF2": 0.23, "RPBE": 0.27, "BEEF-vdW": 0.33, "r²SCAN+rVV10": 0.28, "range": "0.10 eV, 36% of their mean size"}}, "top_in_rev-vdW-DF2": {"depth_Å": 3.29, "height_over_the_clean_face's_outermost_atoms_Å": -3.38, "nearest_neighbours_Å": {"Rh": [2.19, 2.23, 2.26, 2.32, 2.38, 2.45, 2.52]}, "bader_charge_e": 1.47, "largest_move_of_a_film_atom_Å": 1.12, "strain_energy_of_the_film_without_its_guests_on_the_structures_mesh_eV": 4.5, "wavenumbers_cm-1": "385 459", "it_and_its_neighbours_Å": "Si 0.00 0.00 -3.38; Rh -1.87 -1.06 -3.81; Rh 0.64 1.56 -1.93; Rh -0.11 1.15 -5.33; Rh 1.31 -1.50 -2.20; Rh 2.28 0.47 -3.89; Rh 0.81 -1.49 -5.15; Rh -1.14 -0.73 -1.26"}, "minima_on_its_two_sides_in_rev-vdW-DF2": {"outer": {"is": "with one of the film's atoms moved by over 1.5 Å", "depth_Å": 2.3, "eV_against_the_top_on_the_structures_mesh": -2.71}, "inner": {"is": "deep", "depth_Å": 3.57, "eV_against_the_top_on_the_structures_mesh": -0.19}}}}, "doubts": ["Some of these results are doubtful; see the notes after them."], "notes_on_the_results": {"doubts": ["The deep state isn't the lowest that was found. A structure with one of the film's atoms moved by over 1.5 Å lies 2.51 eV lower, in rev-vdW-DF2 on the structures' mesh, and such structures weren't sought for themselves.", "The top before the deep state has a whole plane of the film shifted sideways by 0.3 Å, so its energy may depend on the slab's size."]}, "run_times": ["rev-vdW-DF2 single points on a crystal at several volumes in VASP, 2 runs (1 to 2 atoms): 361 to 395 s each on 16 vCPUs (AMD EPYC).", "RPBE single points on a crystal at several volumes in VASP, 2 runs (1 to 2 atoms): 23 to 28 s each on 16 vCPUs (AMD EPYC, Intel Xeon).", "BEEF-vdW single points on a crystal at several volumes in VASP, 2 runs (1 to 2 atoms): 242 to 395 s each on 16 vCPUs (AMD EPYC, Intel Xeon).", "r²SCAN+rVV10 single points on a crystal at several volumes in VASP, 2 runs (1 to 2 atoms): 82 to 367 s each on 16 vCPUs (AMD EPYC).", "a search with the learned potential PET-MAD, 5 runs (48 to 49 atoms): 16 to 7,406 s each on 16 vCPUs (AMD EPYC, Intel Xeon).", "rev-vdW-DF2 relaxation of a slab in VASP, with the learned potential PET-MAD choosing the steps, 11 runs (48 to 49 atoms): 656 to 3,501 s each on 16 vCPUs (AMD EPYC, Intel Xeon).", "rev-vdW-DF2 single point on a slab in VASP, with Bader's charges by critic2, 4 runs (48 to 49 atoms): 523 to 1,347 s each on 16 vCPUs (AMD EPYC, Intel Xeon).", "RPBE, BEEF-vdW and r²SCAN+rVV10 single points on a slab in VASP, 4 runs (48 to 49 atoms): 1,880 to 5,144 s each on 16 vCPUs (AMD EPYC, Intel Xeon).", "rev-vdW-DF2 test for spin in VASP (48 atoms): 7,636 s on 16 vCPUs (Intel Xeon).", "rev-vdW-DF2 test for spin, force constants of a guest, and single point without it in VASP, 3 runs (49 atoms): 5,926 to 10,304 s each on 16 vCPUs (AMD EPYC, Intel Xeon).", "rev-vdW-DF2 search for a saddle in VASP, with the learned potential PET-MAD choosing the steps, 4 runs (49 atoms): 1,139 to 2,548 s each on 16 vCPUs (AMD EPYC).", "rev-vdW-DF2 relaxations from a saddle's two sides in VASP, with the learned potential PET-MAD choosing the steps, 2 runs (49 atoms): 2,761 to 3,656 s each on 16 vCPUs (AMD EPYC).", "rev-vdW-DF2 band between two minima in VASP, with the learned potential PET-MAD choosing the steps, 2 runs (49 atoms): 7,923 to 12,369 s each on 32 vCPUs (AMD EPYC, Intel Xeon)."]}